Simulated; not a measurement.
{"material": "amorphous SiO₂/largely crystalline HfO₂ with an oxide layer of Ac, at 10.9×10¹⁴ cations/cm²", "family": "thinner and thicker dipole layers between amorphous silica and largely crystalline hafnia", "design": {"dopant": "Ac", "codopant": null, "share": 50, "cations": 12}, "added_cations_1e14_per_cm2": {"Ac": 10.88}, "method": "Learned potentials made this structure. NEP89 quenched the two films, and PET-MAD relaxed them, and then, with every mass set to 25 u, melted the middle of the stack at 5000 K, held it at 3200 K for 4.5 ps, cooled it to 1400 K in 9 ps and then to 100 K, and relaxed it. r²SCAN in our DFT code at 500 eV (PAW, Γ point, dipole correction) then relaxed it for up to 12 steps, towards 0.12 eV/Å. Atoms tagged 0 stayed where the potentials put them, and those tagged 2 moved as one body. The undoped stacks' and crystalline oxides' values were calculated beforehand in our DFT code, with the same PAW files. A threshold shift is the vacuum step of a blank, which is the same stack with a layer of HfO₂, less this stack's. The blank's layer has as many cations as this one. What HSE06 adds to the blank is taken from a blank with eight. No cell was tested for whether bonds still join the silica to the hafnia.", "check_against_measurements": {"summary": "At these doses this method failed its check, on La, Al and Y. With 4 cations their shifts from the blank were 0.165 V off (root mean square), where predicting no shift gives 0.166, and with 12 they were 0.37 V off, against 0.29. From the stack with no layer, which wasn't the check's zero, they were 0.05 and 0.20 V off. At both doses the three came out in the measured order, and differences between them were 0.04 and 0.31 V off, against 0.26 and 0.47 for predicting none. The measured values were interpolated or scaled from other doses. The other elements, and the gap, thickness and energy, are unchecked.", "properties": {}}, "limits": "There is no silicon channel, gate metal or fixed charge, and the layer was put at the interface by hand. The potentials have no explicit long-range electrostatics. PET-MAD's energies favour large dipoles more than r²SCAN's do, so it probably exaggerates differences between layers. The slab's free faces can set its gap. The melt's height is fixed by an assumed volume for each oxide, which the added thickness mostly repeats.", "zero_of_the_shifts": "The blank only adds HfO₂ to HfO₂, which should shift nothing, yet its vacuum step lies 0.41 ± 0.05 V from that of the stack with no layer, for an unknown cause. So the zero of these shifts is unsure by about that much, and those from the blank were mostly more negative than the measured ones.", "cells": 127, "threshold_shift_V": {"mean": -0.761, "standard_error": 0.081}, "added_thickness_angstrom": {"mean": 4.992, "standard_error": 0.022}, "energy_per_cation_from_crystalline_oxide_eV": {"mean": -0.543, "standard_error": 0.02}, "single_cells_shifts_V": [0.41, 0.83, 0.14, 1.5, 0.53, -1.28, -0.48, -1.19, 0.04, -0.05, 0.32, -0.27, 1.82, -1.13, 0.3, -0.55, -0.22, -2.87, -1.69, -0.13, -1.68, -0.23, -1.08, -0.78, -0.92, -0.55, -1.74, -0.22, 0.05, -0.32, -0.18, -1.0, 0.37, -1.14, -1.12, -0.53, -0.67, -1.23, -0.76, -0.92, -1.44, -0.84, -1.31, -1.42, -1.58, 0.06, -1.56, -0.42, -1.24, -1.44, -2.41, -0.54, 0.03, -0.7, -2.41, -0.72, -1.49, -2.47, -1.76, -0.22, 0.5, -1.15, -1.32, -1.81, -3.09, -2.08, -1.27, -0.32, -2.07, -0.52, -2.22, -0.95, -0.18, 0.07, -1.39, -1.83, -0.26, -0.33, -1.17, -0.51, -0.68, 1.3, -2.16, -0.58, -0.61, 0.11, -1.33, -0.52, -0.51, -1.68, -0.77, -1.53, -2.59, 0.54, -2.33, -1.8, 0.02, -1.05, 0.43, -0.26, -1.83, -0.08, -0.85, -1.94, -1.67, -0.39, -0.19, -0.83, 0.03, 0.54, -1.22, -0.18, -0.94, 0.32, -0.38, -0.14, -0.48, -0.37, -1.91, -0.67, 1.35, -0.39, 0.04, -1.35, -2.25, -0.07, -0.34], "report": "Means over 127 cells, each ± its standard error. Learned potentials melted, quenched and relaxed them, and r²SCAN relaxed their middles further.\nLeft out: 1 because the gap was under 0.2 eV.\nThreshold shift from the blank: −0.76 ± 0.08 V. Single cells scatter by 0.92 V, with quartiles of −1.37, −0.67 and −0.18 V.\nThat is a dipole of −0.19 ± 0.02 D for each added cation, counted positive where the hafnia's side is positive.\nFrom the stack with no layer, the shift would be −0.35 ± 0.08 V. At this dose that zero came nearer the measurements, on the three elements that were compared.\nFormal ionic charges on the same atoms, with no electronic screening, would give +0.25 ± 0.43 V from the blank.\nNo measured shift was compared for Ac.\nAc: effective coordination number 5.8, with Ac–O bonds of 2.54 Å. Of its oxygens, 44% also bind Si and 51% Hf. Its depths have a standard deviation of 2.7 Å.\nAgainst the stack with no layer, Si–O–Si bridges change by −3.8 ± 0.2 a cell, and oxygens on just one Si by +7.5 ± 0.3. Against the blank, whose HfO₂ itself opens about two bridges, they change by −1.4 ± 0.2 and +2.7 ± 0.4.\nThickness added to the stack with no layer: +4.99 ± 0.02 Å. The melt was held 5.09 Å taller, by an assumed 46.8 Å³ for each added cation with its oxygen, so this thickness mostly repeats an input.\nGap of the whole slab: no value, since fewer than two cells had a result in HSE06. r²SCAN's mean is 3.60 eV, against 4.03 in the blank.\nIn r²SCAN the highest filled state lies 92% on O, 6% on Ac, with 6% in the two unmelted outer layers. In r²SCAN the lowest empty state lies 53% on O, 32% on Hf, 8% on Ac, 7% on Si, with 58% in the two unmelted outer layers. A state's shares are as our DFT code divides it among the atoms, and another division would give other shares.\nEnergy to take in a cation from Ac₂O₃ (space group 164, relaxed in r²SCAN in VASP): −0.54 ± 0.02 eV. It includes what the fast quench leaves in the glass.\nThe blank's layer has as many cations as this one. What HSE06 adds to the blank is taken from a blank with eight. No cell was tested for whether bonds still join the silica to the hafnia.\nr²SCAN's root mean square force on the melted atoms was 0.62 eV/Å before it relaxed them. The largest force left in a cell has a median of 0.11 eV/Å, and is at most 1.99.", "run_times": ["melt and quench of 2 cells with the learned potential PET-MAD, 64 runs (174 atoms): 2,699 to 5,147 s each on 4 vCPUs (AMD EPYC, Intel Xeon).", "r²SCAN relaxation in our DFT code, 128 runs (174 atoms): 419 to 4,135 s each on 16 vCPUs (AMD EPYC, Intel Xeon).", "a step, with no result as it stopped with an error, 8 runs: 7 to 9 s each on 16 vCPUs (AMD EPYC, Intel Xeon)."]}